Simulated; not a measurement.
{"formula": "Au2Zn", "space_group": "Immm", "property": "relaxed structure and formation energy", "method": {"name": "r²SCAN", "program": "dft", "known_error": "On alloys and other crystals with few anions or none in our tests, it missed measured formation enthalpies by 0.05 eV per atom and volumes by 1.5% on average. Its competing phases and elements may have used any of our builds. Put on one zero, their energies agreed within 0.13 meV per atom in nine of ten, but about one magnetic run in fifty ended in another state."}, "notes": ["The values with spin–orbit coupling rest on a further run, with no atom moved. All the others leave it out.", "The hull is built from a list of measured and predicted phases of these elements, in the same method. Most of those were relaxed by a learned potential and then loosely by DFT, which in a few left the potential's cell as it was.", "In our tests the cohesive energies of 22 transition metals missed by 0.4 eV per atom on average, and a compound carries its elements' errors in proportion.", "The states at the Fermi level are averaged over about 0.1 eV.", "The formation energy is relative to fcc Au and hcp Zn."], "values": {"formation_energy_eV_per_atom": -0.172, "energy_above_hull_meV_per_atom": 6, "cohesive_energy_eV_per_atom": 2.94, "band_gap_eV": 0.0, "states_at_fermi_level_per_eV_per_atom": 0.25, "unenhanced_sommerfeld_coefficient_mJ_per_K2_per_mol_of_atoms": 0.58, "density_g_per_cm3": 15.62, "volume_Å3_per_atom": 16.27, "magnetic_order": "none", "formation_energy_with_spin_orbit_eV_per_atom": -0.176, "band_gap_with_spin_orbit_eV": 0.0, "states_at_fermi_level_with_spin_orbit_per_eV_per_atom": 0.25, "dimensions_of_bonding": 3, "is_polar": false, "nearest_neighbours_Å": {"Au–Zn": 2.7}, "neighbours": {"Au": "5 Zn (4 at 2.70 and 1 at 3.31 Å) and 7 Au (5 at 2.93 and 2 at 3.00 Å)", "Zn": "10 Au (8 at 2.70 and 2 at 3.31 Å) and 2 Zn at 3.00 Å"}, "lowest_mixture_of_other_formulas": [{"formula": "Au5Zn3", "space_group": "Ibam", "share_of_atoms": 0.667, "formation_energy_eV_per_atom": -0.192, "structure_is_from": "the Materials Project"}, {"formula": "Au3Zn", "space_group": "Cmce", "share_of_atoms": 0.333, "formation_energy_eV_per_atom": -0.149, "structure_is_from": "the Materials Project"}], "energy_above_that_mixture_meV_per_atom": 6}, "structure": {"cell": {"a": 2.996, "b": 3.409, "c": 9.559}, "sites": [["Au", "4i", 0, 0, 0.3465], ["Zn", "2a", 0, 0, 0]], "relaxed_in": "r²SCAN", "before_relaxation": {"source": "a calculated one from the Alexandria database", "space_group": "Immm", "cell": {"a": 3.003, "b": 3.517, "c": 9.57}, "sites": [["Au", "4i", 0, 0, 0.3454], ["Zn", "2a", 0, 0, 0]]}}, "notes_on_the_results": {"notes": ["DFT reaches this structure both by itself and after a learned potential has taken the relaxation's first steps. No distortion of lower symmetry was looked for, except any that an order of spins or orbitals brings, so the crystal may be unstable against one.", "Another structure of this formula, one built by analogy with a form of Au₂Be, in space group I4/mmm, lies 2 meV per atom above the crystal, which counts as a tie, and has nearly the same volume.", "The relaxed crystal is itself among the listed phases, one built by analogy with a form of MgAu₂.", "No lower state came from starting with parallel spins."]}, "run_times": {"relaxation_and_ground_state": ["The learned potential PET-MAD, first guess at the structure, which DFT may not use (3 atoms): 12 s on 4 vCPUs (Intel Xeon).", "r²SCAN single point, 5 runs (3 atoms): from 5 s (200 k-points, spin-polarised) to 15 s (648 k-points, spin-polarised, light settings) on 4 vCPUs (Intel Xeon), summing to 47 s.", "r²SCAN relaxation, 3 runs (3 atoms): from 13 s (288 k-points, 6 steps) to 37 s (768 k-points, 17 steps) on 4 vCPUs (Intel Xeon), summing to 77 s.", "r²SCAN relaxation (3 atoms, 4,320 k-points, 13 steps): 32 s on 16 vCPUs (Intel Xeon).", "r²SCAN single point with band energies (3 atoms, 972 k-points, bands at 692 k-points): 31 s on 4 vCPUs (Intel Xeon).", "r²SCAN single point with density of states (3 atoms, 3,087 k-points): 40 s on 4 vCPUs (Intel Xeon).", "r²SCAN+SOC single point with density of states (3 atoms, 3,087 k-points): 26 s on 16 vCPUs (Intel Xeon).", "Together these used 29 vCPU-minutes."]}}